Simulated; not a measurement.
{"formula": "AsS2", "space_group": "P2_1", "property": "point defect", "of": {"defect": "Se on S's site", "site": ["S", "2a", 0.3957, 0.8154, 0.2457]}, "method": {"name": "r²SCAN+rVV10 supercell at one k-point, searched from several starting structures in PBEsol, corrected for its size, and set against HSE06's band edges", "program": "VASP 6.6.1, with our DFT code for the band edges and the permittivity, and pydefect 0.10.1 for the correction", "known_error": "This sort of defect wasn't checked systematically, but donors' levels deeper than 0.1 eV were 0.4 eV from measured ones on average, and anion vacancies' 0.6 eV; formation energies were 0.5 eV off for Schottky and Frenkel pairs, nearly all in halides, and a like calculation of neutral oxygen vacancies was 0.8 eV off."}, "notes": ["The remaining notes are on the crystal's structure and ground state.", "The gap in r²SCAN+rVV10 is typically 20 to 30% too narrow, by our tests."], "caution": "Some of these results are doubtful; see the notes after them.", "values": {"host_band_gap_eV": 2.06, "stable_charges": [0, -2], "transition_levels": [{"charges": "0/-2", "above_valence_band_eV": 1.82, "below_conduction_band_eV": 0.24}], "formation_energy_with_fermi_level_at_valence_band_top_eV": {"+2": 0.37, "0": 0.04, "-1": 2.01, "-2": 3.68}, "formation_energy_with_fermi_level_in_mid_gap_eV": 0.04, "growth_for_these_energies": {"favours_the_defect": "most", "chemical_potentials_from_elements_at_0_K_eV": {"Se": 0.0, "S": 0.0}, "in_equilibrium_with": ["the phases into which the crystal would decompose, in its place", "elemental Se", "solid As₂S₃ from the Materials Project"]}, "capture_of_a_carrier": {"charge_before": -2, "captures": "hole", "zero_phonon_line_eV": 1.67, "relaxation_energy_eV": 0.6, "mean_phonon_energy_meV": 16, "huang_rhys_factor": 36.7, "classical_barrier_to_nonradiative_capture_eV": 0.48, "emission_peak_if_radiative_eV": 1.07, "emission_width_at_300_K_eV": 0.42}}, "structure": {"cell": {"a": 7.154, "b": 10.007, "c": 7.922, "beta": 106.16}, "sites": [["As", "2a", 0.0355, 0, 0.3759], ["As", "2a", 0.1107, 0.5092, 0.1562], ["As", "2a", 0.2676, 0.2839, 0.9375], ["As", "2a", 0.4055, 0.2906, 0.4684], ["S", "2a", 0.0509, 0.2848, 0.6594], ["S", "2a", 0.0532, 0.2877, 0.1117], ["S", "2a", 0.237, 0.9742, 0.6592], ["S", "2a", 0.2693, 0.0007, 0.2194], ["S", "2a", 0.3186, 0.5054, 0.9783], ["S", "2a", 0.3191, 0.5065, 0.4359], ["S", "2a", 0.3616, 0.7885, 0.6858], ["S", "2a", 0.3957, 0.8154, 0.2457]], "relaxed_in": "r²SCAN+rVV10", "starting_structure": "a calculated one from the Materials Project"}, "ground_state": {"method": "r²SCAN+rVV10", "program": "our DFT code", "energy_above_hull_meV_per_atom": 18, "magnetic_order": "none"}, "notes_on_the_results": {"notes": ["Charges from +2 to −2 were calculated, in a supercell of 72 atoms whose images lie 10.0 Å apart. There, at one mean-value k-point, away from Γ, VASP relaxed 19 defect structures with PBEsol, and then, with r²SCAN+rVV10, the best at each charge that the defect held. A relaxation stops, often at its first step in the second functional, once it is predicted to gain under 4 meV more in the first or 8 meV in the second, and that gain is counted. One that runs out of steps may have up to 50 meV left. The size correction (after Kumagai and Oba) uses a static permittivity of 7.4 to 13.7 by axis. Of three sites it is on the one that is lowest at a charge of 0, by 0.06 and 0.06 eV in PBEsol. Its other charges were started only there, and on another site its levels may differ. Of the eight sites that S has, only three were calculated.", "Aligned by the mean electrostatic potential, HSE06's valence-band top lies 0.31 eV below r²SCAN+rVV10's, and its conduction-band bottom 0.31 eV above r²SCAN+rVV10's, whose gap is 1.43 eV with the supercell's settings. Unless it is said below, a deep level stays put while those edges move, so its depth changes by that edge's shift.", "The level (0/−2) takes more than one electron at once (negative U), and there the charge −1 lies 0.15 eV higher. No positive state was found to be stable in the gap (though the crossing (+2/0) lies only 0.17 eV inside the valence band).", "At a charge of 0, it has 1 S at 2.20 Å and 1 As at 2.47 Å, where S had 1 S at 2.05 Å and 1 As at 2.33 Å. At a charge of −2, it has 2 As at 2.39 to 2.54 Å, where S had 1 S at 2.05 Å and 1 As at 2.33 Å, and lies 0.4 Å off the site, and one S atom has moved 1.0 Å away from the defect's site.", "At a charge of +2 it or the atoms near it can rearrange, but the best such structure that was found misses being stable by 0.33 eV where it comes nearest: it has 2 S at 2.17 to 2.26 Å, where S had 1 S at 2.05 Å and 1 As at 2.33 Å, and lies 1.0 Å off the site, and 2 As atoms have moved 0.8 Å away from the defect's site.", "These energies put the crystal 18 meV per atom above its competing phases of other formulas, which is within the functional's error, so it is taken as level with them, which narrows the chemical potentials' range or fixes them.", "At a charge of −2 the defect can capture a hole from the valence-band top, which frees 1.67 eV. The atoms then move, by 7.6 amu^½ Å in mass-weighted distance, and give 0.60 eV to phonons, so the emission peaks at 1.07 eV. By the forces that set off that motion, the phonons' mean energy is 16 meV, and so the Huang–Rhys factor is 37. That makes the band 0.23 eV wide at half its height in the cold, and 0.42 eV at 300 K. The two states' parabolas cross 0.48 eV up, which is the classical barrier to capture without light. Any error in HSE06's gap passes into these energies. This capture is at the level (−1/−2), 1.67 eV above the valence-band top and 0.39 eV below the conduction-band bottom. That isn't among the levels above, since the state at a charge of −1 misses being stable by 0.15 eV where it comes nearest. In that state, with one unpaired electron and 69% of the atoms' spin on one Se and one S, it has 2 As at 2.41 to 2.87 Å and 1 S at 2.59 Å, where S had 1 S at 2.05 Å and 1 As at 2.33 Å, and lies 0.3 Å off the site. Stiff modes rule the phonons' mean energy, so the Huang–Rhys factor is a lower bound. In our tests in GaN, this method's emission peaks were 0.15 to 0.9 eV too low.", "That near the conduction-band bottom, and at so high a charge, (0/−2) may not lie in the gap at all, given the error of the correction for the cell's size.", "With the Fermi level less than 0.22 eV below the conduction-band bottom its energy is below zero, so it would form until it had pushed the Fermi level back.", "The level (0/−2) lies inside r²SCAN's own conduction band, and would leave the gap if it moved with that edge to HSE06's. An electron that might trap itself beside it wasn't sought. Only the nearest neighbours are listed, so longer bonds may be left out.", "The remaining notes are on the crystal's structure and ground state.", "Only estimates put some other structures of this formula higher, so one may still be lower. They rest partly on a stored DFT result in ABINIT's r²SCAN, shifted by a fit to the scale of our DFT code's r²SCAN+rVV10, and partly on a structure that a learned potential relaxed, and DFT didn't."]}, "run_times": {"this_property": ["Our DFT code, r²SCAN single point (24 atoms, 20 k-points): 17 s on 4 vCPUs (AMD EPYC).", "Our DFT code, r²SCAN single point (24 atoms, 72 k-points): 19 s on 16 vCPUs (AMD EPYC).", "Our DFT code, r²SCAN single point with band energies, 2 runs (24 atoms): 12 s (40 k-points, bands at 4 k-points) and 29 s (20 k-points, bands at 69 k-points) on 16 vCPUs (AMD EPYC).", "Our DFT code, r²SCAN single point with band energies (24 atoms, 20 k-points, bands at 5 k-points): 25 s on 4 vCPUs (AMD EPYC).", "Our DFT code, HSE06 single point (24 atoms, 36 k-points): 2.6 min on 32 vCPUs (AMD EPYC).", "Our DFT code, r²SCAN DFPT Γ-point phonons, permittivity and Born charges with their ground state (24 atoms, 40 k-points, 40-point k-mesh for the density and further k-points of its own for the field's response): 3.9 min on 16 vCPUs (AMD EPYC).", "pydefect, finite-size charge corrections, 19 runs: 2 to 4 s each on 4 vCPUs, summing to 56 s.", "Its runs, timed or not, include those on the perfect crystal, and any on an element, but not those behind its hull of competing phases."]}}